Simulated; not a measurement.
{"material": "amorphous As₈Se₉₂", "nominal_atomic_percent": {"As": 8.0, "Se": 92.0}, "how_its_cells_were_made": "A learned potential (a NEP) cooled 6 melts of about 100 atoms (starting temperature 1200 K) at 0.7 K/ps, under 0.3 GPa, and another, PET-MAD, annealed them. VASP, in r²SCAN+rVV10 without spin, then relaxed each glass's atoms and volume at 0 K. The melts were cooled under a load, which was chosen to bring six trial glasses near their measured densities. So fast a quench leaves more disorder than a real glass has, and the composition may really crystallise or unmix.", "cell": "Number 5 of 6. One cell's values scatter about the glass's.", "atoms_in_the_cell": {"As": 8, "Se": 92}, "structure": {"method": "A learned potential's quench, last relaxed in r²SCAN+rVV10 by our DFT code.", "cubic_cell_side_angstrom": 14.423, "positions_angstrom": {"As": [[5.7, 12.68, 3.97], [1.99, 2.18, 4.43], [13.82, 8.66, 3.55], [11.96, 12.02, 0.57], [1.32, 12.99, 4.48], [6.49, 7.74, 8.12], [9.0, 13.56, 10.49], [12.39, 12.52, 10.8]], "Se": [[2.86, 13.72, 14.01], [6.8, 6.02, 14.09], [11.99, 1.56, 9.43], [0.42, 3.18, 11.57], [8.92, 13.89, 0.67], [5.6, 9.98, 11.28], [1.25, 13.38, 10.57], [5.99, 11.5, 0.69], [13.54, 13.64, 14.24], [0.68, 6.24, 9.88], [3.1, 12.44, 9.54], [13.8, 0.91, 8.07], [13.05, 10.44, 7.06], [6.26, 3.53, 2.62], [5.03, 3.79, 6.17], [12.75, 3.49, 10.62], [5.6, 11.99, 6.27], [11.54, 2.6, 0.8], [4.16, 8.76, 13.6], [1.64, 3.77, 7.68], [9.61, 3.02, 5.26], [4.12, 4.89, 2.81], [8.45, 1.47, 10.39], [10.93, 9.56, 6.74], [3.29, 9.67, 3.94], [11.71, 12.27, 4.1], [11.49, 0.99, 2.58], [5.18, 0.54, 4.47], [2.89, 5.15, 12.85], [9.39, 1.54, 3.48], [4.07, 0.89, 11.19], [2.16, 10.02, 12.86], [8.86, 13.88, 6.62], [7.8, 1.31, 14.15], [10.01, 9.63, 1.48], [3.1, 8.92, 8.63], [12.59, 0.02, 12.22], [14.26, 3.2, 5.01], [1.03, 0.4, 3.03], [10.69, 6.17, 9.21], [14.12, 6.28, 3.73], [11.04, 11.0, 12.12], [4.64, 2.28, 7.9], [10.71, 6.55, 5.5], [4.76, 13.53, 12.59], [6.74, 13.22, 9.79], [0.05, 11.41, 11.14], [13.69, 3.5, 0.88], [3.41, 12.0, 3.2], [1.01, 7.86, 8.27], [7.76, 8.01, 6.05], [1.22, 6.98, 0.59], [13.9, 6.4, 13.49], [8.81, 4.93, 0.5], [2.81, 4.7, 5.82], [12.87, 12.65, 6.05], [10.54, 6.34, 14.36], [4.07, 7.04, 12.02], [13.43, 11.73, 2.49], [2.36, 11.72, 7.43], [13.03, 1.41, 5.87], [12.51, 10.03, 13.71], [10.26, 13.32, 8.39], [6.38, 7.36, 4.29], [2.35, 11.51, 0.23], [8.02, 11.95, 14.08], [9.23, 2.15, 12.5], [7.74, 9.11, 12.04], [4.47, 3.65, 13.7], [9.6, 4.98, 10.88], [14.1, 7.69, 11.57], [13.07, 6.24, 5.83], [5.45, 2.71, 11.8], [4.44, 8.0, 6.89], [6.65, 5.36, 8.57], [2.22, 13.98, 6.43], [6.39, 9.52, 2.72], [7.93, 11.72, 6.18], [0.41, 9.03, 1.41], [6.58, 10.9, 9.33], [3.37, 3.75, 9.27], [9.89, 5.03, 3.97], [2.49, 3.37, 2.32], [5.46, 1.45, 2.25], [10.99, 7.52, 1.94], [11.12, 8.29, 10.13], [1.26, 9.48, 5.04], [7.27, 8.31, 14.19], [7.3, 5.64, 10.8], [8.57, 10.21, 3.24], [0.47, 2.21, 13.75], [9.74, 9.66, 8.79]]}}, "density": {"method": "The volume that VASP's r²SCAN+rVV10 gave after the learned potential's quench.", "known_error": "It was about 4% under the measured density in 32 chalcogenide glasses and films.", "g_per_cm3": 4.35}, "thermal_conductivity": {"method": "Calculated by the harmonic theory of Allen and Feldman, in r²SCAN+rVV10 without spin, by our plane-wave PAW DFT code. That relaxed the cell's atoms again at its volume, to 0.003 eV/Å, and found its force constants by perturbation theory, at 300 eV and Γ. They were interpolated to 4×4×4 wavevectors, with the long-ranged forces of the Born charges. A mode's diffusivity sums its couplings to the others by the heat flux, and we gave that sum's delta function a Gaussian's standard deviation of 0.35 meV, which is four spacings of the lower half of the modes. The modes have Bose–Einstein statistics, and the structure is frozen at every temperature. Anharmonicity, the long free paths of sound waves, any electrons' heat and a film's interfaces are left out.", "known_error": "It usually reads low, and it failed its check on changes. For about 35 chalcogenide glasses and films at room temperature, it gave a median of about 0.75 of the measured value, and 0.6 to 1.15 for eight in ten. Most bulk selenides read about 0.7, as did Ge₂Sb₂Te₅, the best-measured film, while one laboratory's films and two Te-rich glasses mostly read high. It followed the changes among bulk Ge–Ga–Se glasses, but among like tellurides it did worse than assuming none. Other temperatures are unchecked, and many such glasses soften or crystallise below 600 K.", "at_300_k_w_per_m_k": 0.137, "along_x_y_and_z_at_300_k_w_per_m_k": [0.112, 0.147, 0.151], "by_temperature_w_per_m_k": {"100 K": 0.127, "150 K": 0.132, "200 K": 0.135, "250 K": 0.136, "300 K": 0.137, "400 K": 0.137, "500 K": 0.138, "600 K": 0.138}}, "dielectric_response": {"method": "Perturbation theory in r²SCAN+rVV10 by our DFT code, on one shifted k-point, with the ions' part from the harmonic modes at Γ. One soft mode can dominate that part in a cell.", "known_error": "These weren't checked against measurements, and defect levels in a quenched cell's gap can inflate them. In 99 chalcogenide cells the electronic constant was a median 6% above that of a method in VASP, and the static one 9%.", "electronic_dielectric_constant": 8.15, "static_dielectric_constant": 11.8, "mean_born_charges_e": {"As": 1.8, "Se": -0.16}}, "run_times": ["r²SCAN+rVV10 relaxation, perturbation theory with a field and Allen–Feldman sums in our DFT code (100 atoms): 1,149 s on 16 vCPUs (AMD EPYC)."]}